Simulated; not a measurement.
{"formula": "ZrSb(PO4)3", "space_group": "R3c", "property": "large polarons", "method": {"name": "r²SCAN, by Fröhlich's model and Feynman's solution of it, from the band masses, the Born charges and the vibrations at Γ", "program": "dft", "known_error": "In our tests on six simple semiconductors and halides, the electrons' coupling lay within 20% of the value that follows from measurements in five (listed by Devreese, arXiv:cond-mat/0004497) and was half of it in CuCl (whose measured phonon we took from memory), and holes, edges of d or f bands and compounds of Pb, Bi or Po weren't tested."}, "notes": ["Spin–orbit coupling is left out. Where an edge is made of the levels of Sb, other than s levels, it can change that carrier's mass severalfold, and the other values change with the mass.", "Masses are in electron masses, at the polar phonons' energy from each band edge, and α is the Fröhlich coupling. The model leaves out short-range forces, which can trap a carrier whatever its α.", "Here k is in the reciprocal vectors of the cell that is given.", "The remaining notes are on the crystal's structure and ground state.", "The gap in r²SCAN is typically 20 to 30% too narrow, by our tests."], "caution": "Some of these results are doubtful; see the notes after them.", "values": {"electron_frohlich_coupling": null, "electron_polaron_binding_meV": null, "electron_polaron_mass_m_e": null, "hole_frohlich_coupling": null, "hole_polaron_binding_meV": null, "hole_polaron_mass_m_e": null, "mean_longitudinal_polar_phonon_meV": null}, "structure": {"cell": {"a": 8.722, "c": 22.303}, "sites": [["Zr", "6a", 0, 0, 0.0009], ["Sb", "6a", 0, 0, 0.2173], ["P", "18b", 0.0627, 0.3733, 0.2795], ["O", "18b", 0.0122, 0.1914, 0.5583], ["O", "18b", 0.0592, 0.1956, 0.2725], ["O", "18b", 0.1318, 0.4555, 0.6232], ["O", "18b", 0.1815, 0.4547, 0.336]], "relaxed_in": "r²SCAN", "starting_structure": "a guess, made by putting other elements into another crystal's structure, and relaxing or resizing it with learned potentials"}, "ground_state": {"method": "r²SCAN", "program": "dft", "energy_above_hull_meV_per_atom": 3, "magnetic_order": "none"}, "notes_on_the_results": {"notes": ["A vibration at Γ is imaginary, at 44i cm⁻¹, so the crystal would distort. That vibration's kinetic energy is 97% O.", "ε∞ is 2.77. What follows is for the undistorted crystal, and leaves out any vibration that stays imaginary with the long wave's own field. By the others, 1/ε∞ − 1/ε₀, as a mean over directions, is 0.221. The longitudinal polar modes that screen most lie between 41 and 156 meV. One mean stands for them only roughly. Of all this, only ε∞ counts as a value.", "Electrons, at Γ: the conductivity mass is 0.51, and α uses ⟨√m⟩² = 0.51. Summed over the polar modes, α is 2.18, and with a mean phonon of 79 meV the length √(ħ/2mω) is 9.7 Å. The polaron is bound by 178 meV, and its mass is 0.78. None of these numbers for the electrons counts as a value, since the crystal would distort.", "Holes, at Γ: the conductivity mass is 6.2, and α uses ⟨√m⟩² = 7.5, over 3 bands. Summed over the polar modes, α is 8.31, and with a mean phonon of 79 meV the length √(ħ/2mω) is 2.5 Å. The polaron is bound by 810 meV, and its mass is 300. The bands' mixing, which is left out, would make the polaron heavier. By direction and band, the masses run from about 1.7 to 22 or more, so one mass stands for them only roughly. The polaron's binding and mass are unsure, since so strongly coupled a carrier may well trap itself and hop, which a large polaron's model doesn't describe. None of these numbers for the holes counts as a value, since the crystal would distort, and since in r²SCAN another valley at the zone-boundary point k = (0, 0.5, 1), or a flat stretch of the band, lies within 0.05 eV of their edge, and the model leaves that out."]}, "run_times": {"this_property": ["r²SCAN DFPT Γ-point phonons, permittivity and Born charges with their ground state (34 atoms, 25 k-points, further k-points of its own for the field's response): 2.1 min on 16 vCPUs (Intel Xeon).", "r²SCAN single point with band energies, 4 runs (34 atoms, 25 k-points): from 15 s (bands at 16 k-points) to 61 s (bands at 56 k-points) on 16 vCPUs (Intel Xeon), summing to 1.9 min.", "Together these used 65 vCPU-minutes."]}}